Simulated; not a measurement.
{"formula": "NbO2", "space_group": "P2_1/c", "property": "Seebeck coefficient against doping and temperature", "of": {"carriers": "electrons"}, "method": {"name": "Boltzmann equation at a constant relaxation time, on HSE06's bands with spin–orbit coupling, as our own script fitted them to its levels and r²SCAN's", "program": "The DFT code and BoltzTraP2 26.3.1", "known_error": "In our tests on 16 doped crystals with gaps under 1 eV in r²SCAN, it missed 66 measured coefficients by 20 μV/K in the median, and nine in ten by under 70."}, "notes": ["BoltzTraP2 interpolated the bands from 464 k-points that symmetry leaves distinct, and misses further points near the edges by about 1 meV.", "Each mass is that of one parabolic band with as many electrons and the same conductivity or Seebeck coefficient. Those are of the electrons alone, and count the undoped crystal's own among them.", "The values without an axis are for grains of all orientations side by side. In so low a symmetry the axes are the conductivity's principal ones, which are found anew at each doping and temperature.", "While one sign of carrier conducts, the coefficient depends on how the relaxation time changes with energy, and not on its length. The second set of values has scattering in proportion to the density of states, which in doped crystals missed measurements by more, nearly always falling short, and sometimes had the wrong sign.", "Doping only moves the Fermi level in the static crystal's bands, which is crude at 10²¹ per cm³. Phonon drag and polarons are left out, and whether the crystal can be so doped or so heated isn't calculated."], "caution": "Some of these results are doubtful; see the notes after them.", "structure": {"cell": {"a": 5.692, "b": 4.845, "c": 5.7, "beta": 116.53}, "sites": [["Nb", "4e", 0.2309, 0.0227, 0.2156], ["O", "4e", 0.1242, 0.7281, 0.404], ["O", "4e", 0.4045, 0.1997, 0.6083]], "relaxed_in": "r²SCAN", "starting_structure": "a calculated one from the Open Quantum Materials Database"}, "values": {"net_doping_per_cm3": [1e+18, 1e+19, 1e+20, 1e+21], "seebeck_coefficient_microvolt_per_K": {"300 K": [-536, -342, -165, -56], "600 K": [-645, -448, -257, -107], "900 K": [-681, -512, -318, -149]}, "seebeck_coefficient_with_scattering_by_density_of_states_microvolt_per_K": {"300 K": [-441, -252, -107, -20], "600 K": [-561, -365, -181, -45], "900 K": [-613, -427, -235, -73]}, "seebeck_coefficient_by_axis_microvolt_per_K": {"best conducting": {"300 K": [-532, -338, -164, -54], "600 K": [-642, -444, -254, -104], "900 K": [-691, -510, -315, -147]}, "second": {"300 K": [-540, -344, -165, -57], "600 K": [-646, -448, -257, -107], "900 K": [-691, -512, -318, -148]}, "third": {"300 K": [-539, -344, -168, -60], "600 K": [-652, -454, -264, -113], "900 K": [-640, -519, -326, -154]}}, "conductivity_over_relaxation_time_1e18_per_ohm_m_s": {"300 K": [0.041, 0.41, 4.0, 35], "600 K": [0.038, 0.38, 3.7, 33], "900 K": [0.037, 0.34, 3.4, 30]}, "conductivity_over_relaxation_time_by_axis_1e18_per_ohm_m_s": {"best conducting": {"300 K": [0.056, 0.56, 5.4, 45], "600 K": [0.051, 0.51, 5.0, 43], "900 K": [0.049, 0.46, 4.5, 39]}, "second": {"300 K": [0.044, 0.45, 4.5, 38], "600 K": [0.042, 0.42, 4.1, 36], "900 K": [0.041, 0.38, 3.8, 33]}, "third": {"300 K": [0.021, 0.21, 2.1, 20], "600 K": [0.021, 0.21, 2.1, 19], "900 K": [0.022, 0.19, 1.9, 18]}}, "undoped_seebeck_coefficient_microvolt_per_K": {"600 K": -684, "900 K": -517}, "undoped_seebeck_coefficient_with_scattering_by_density_of_states_microvolt_per_K": {"600 K": -920, "900 K": -642}, "undoped_seebeck_coefficient_by_axis_microvolt_per_K": {"best conducting": {"600 K": -942, "900 K": -663}, "second": {"600 K": -849, "900 K": -631}, "third": {"600 K": -91, "900 K": -138}}, "undoped_conductivity_over_relaxation_time_1e18_per_ohm_m_s": {"600 K": 0.00013, "900 K": 0.011}, "undoped_conductivity_over_relaxation_time_by_axis_1e18_per_ohm_m_s": {"best conducting": {"600 K": 0.00016, "900 K": 0.014}, "second": {"600 K": 0.00014, "900 K": 0.012}, "third": {"600 K": 0.00011, "900 K": 0.0089}}, "undoped_carriers_of_each_sign_per_cm3": {"600 K": 2800000000000000.0, "900 K": 2.7e+17}, "fermi_level_above_the_conduction_band_bottom_eV": {"300 K": [-0.08, -0.02, 0.05, 0.22], "600 K": [-0.24, -0.12, 0.01, 0.21], "900 K": [-0.42, -0.25, -0.06, 0.17]}, "conductivity_mass_in_electron_masses": {"300 K": [0.69, 0.69, 0.7, 0.81], "600 K": [0.74, 0.74, 0.75, 0.86], "900 K": [0.82, 0.82, 0.83, 0.94]}, "seebeck_mass_in_electron_masses": {"300 K": [1.4, 1.4, 1.5, 1.9], "600 K": [1.6, 1.6, 1.7, 1.9], "900 K": [1.8, 1.8, 1.8, 2.0]}, "highest_power_factor_over_relaxation_time_1e10_W_per_m_K2_s": {"300 K": 12, "600 K": 38, "900 K": 67}, "doping_at_that_power_factor_per_cm3": {"300 K": 2e+20, "600 K": 9e+20, "900 K": 1e+21}, "seebeck_coefficient_at_that_power_factor_microvolt_per_K": {"300 K": -117, "600 K": -111, "900 K": -149}, "gap_of_these_bands_eV": 1.16}, "ground_state": {"method": "r²SCAN", "program": "dft", "energy_above_hull_meV_per_atom": 0, "magnetic_order": "none"}, "notes_on_the_results": {"notes": ["The bands are r²SCAN's, corrected by a fit to HSE06's own levels at 57 k-points. Near the edges the fit misses a point that is left out of it by about 4 meV, on average.", "The bands have a gap of 1.16 eV, against a gap of 0.39 eV in r²SCAN with spin–orbit coupling.", "Within 0.3 eV of their bottom, the conduction bands have minima at the zone-boundary point k = (0.5, 0.5, −0.5) (one valley), at Γ (one valley, 0.02 eV higher), at the zone-boundary point k = (0.5, 0.5, −0.5) (one valley, 0.04 eV higher) and at Γ (one valley, 0.16 eV higher). Here k is in the reciprocal axes of the conventional cell. Valleys with a barrier of under 15 meV between them count as one.", "The undoped crystal's own electrons and holes change the coefficient by 10 μV/K or more up to 10¹⁸ per cm³ at 900 K, and the second set's often at heavier doping and lower temperature too. Those values hang on the gap, and on giving electrons and holes the same relaxation time.", "The undoped values hang on the gap, and the coefficient above all on the assumption that electrons and holes have the same relaxation time. At 600 K they hold only for a perfect crystal, since a real one's defects can outnumber so few carriers. At 600 K the coefficient can be tens of μV/K off, since the sums count no state over 18 kT from the Fermi level. At 300 K the gap is too wide for the sums to give them.", "The highest power factor is sought among the dopings of 10¹⁷ to 10²¹ per cm³ that give the coefficient the carriers' own sign, and leave the Fermi level within 0.5 eV of the gap. At 900 K it is still rising at one of those limits.", "The remaining notes are on the crystal's structure and ground state.", "In r²SCAN, a gap as narrow as this crystal's is often half the real one, or less."]}, "run_times": {"this_property": ["r²SCAN+SOC single point with band energies, 7 runs (12 atoms, 120 k-points): from 10 s (bands at 15 k-points) to 41 s (bands at 130 k-points) on 16 vCPUs, summing to 2.0 min.", "Gaussian-process model of a hybrid's correction to the bands, 4 runs: 1 to 2 s each on 4 vCPUs (Intel Xeon), summing to 5 s.", "HSE06+SOC single point with band energies, 3 runs (12 atoms, 36 k-points, light settings): from 62 s (bands at 12 k-points) to 77 s (bands at 18 k-points) on 16 vCPUs (AMD EPYC), summing to 3.4 min.", "BoltzTraP2, band interpolation and Boltzmann transport (12 atoms, 5 bands, 464 irreducible k-points): 5 s on 4 vCPUs (Intel Xeon).", "BoltzTraP2, band interpolation and search for valleys (12 atoms, 5 bands, 464 irreducible k-points): 4 s on 4 vCPUs (Intel Xeon).", "Together these used 89 vCPU-minutes."]}}